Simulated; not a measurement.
{"formula": "Sr4Hf3ZrO12", "space_group": "P-1", "property": "Seebeck coefficient against doping and temperature", "of": {"carriers": "holes"}, "method": {"name": "Boltzmann equation at a constant relaxation time, on r²SCAN's bands with spin–orbit coupling", "program": "The DFT code and BoltzTraP2 26.3.1", "known_error": "In our only tests with gaps over 1 eV in r²SCAN, on three oxides and TiCoSb, whose gaps reach 2.2 eV, it fell short of all 14 measured coefficients, typically by a third. Our checks add no k-points between the lines that a note describes, so a value can occasionally be off by several times what they show, above all where many bands cross near an edge, as in a supercell."}, "notes": ["Each mass is that of one parabolic band with as many holes and the same conductivity or Seebeck coefficient.", "The values without an axis are for grains of all orientations side by side. In so low a symmetry the axes are the conductivity's principal ones, which are found anew at each doping and temperature.", "While one sign of carrier conducts, the coefficient depends on how the relaxation time changes with energy, and not on its length. The second set of values has scattering in proportion to the density of states, which in doped crystals missed measurements by more, nearly always falling short, and sometimes had the wrong sign.", "Doping only moves the Fermi level in the static crystal's bands, which is crude at 10²¹ per cm³. Phonon drag and polarons are left out, and whether the crystal can be so doped or so heated isn't calculated.", "The remaining notes are on the crystal's structure and ground state.", "The gap in r²SCAN is typically 20 to 30% too narrow, by our tests."], "caution": "Some of these results are doubtful; see the notes after them.", "values": {"net_doping_per_cm3": [1e+18, 1e+19, 1e+20, 1e+21], "seebeck_coefficient_microvolt_per_K": {"300 K": [796, 598, 400, 210], "600 K": [870, 671, 473, 276], "900 K": [908, 709, 511, 313]}, "seebeck_coefficient_with_scattering_by_density_of_states_microvolt_per_K": {"300 K": [663, 465, 277, 143], "600 K": [811, 613, 416, 231], "900 K": [873, 674, 476, 283]}, "seebeck_coefficient_by_axis_microvolt_per_K": {"best conducting": {"300 K": [789, 591, 394, 203], "600 K": [862, 664, 466, 274], "900 K": [910, 712, 514, 316]}, "second": {"300 K": [795, 597, 401, 216], "600 K": [874, 675, 477, 274], "900 K": [911, 712, 514, 317]}, "third": {"300 K": [805, 606, 407, 210], "600 K": [873, 675, 477, 280], "900 K": [902, 703, 505, 306]}}, "conductivity_over_relaxation_time_1e18_per_ohm_m_s": {"300 K": [0.0071, 0.071, 0.7, 6.8], "600 K": [0.0062, 0.062, 0.62, 6.1], "900 K": [0.0055, 0.055, 0.55, 5.5]}, "conductivity_over_relaxation_time_by_axis_1e18_per_ohm_m_s": {"best conducting": {"300 K": [0.0077, 0.077, 0.77, 7.4], "600 K": [0.0063, 0.063, 0.63, 6.2], "900 K": [0.0057, 0.057, 0.57, 5.6]}, "second": {"300 K": [0.0068, 0.068, 0.68, 6.7], "600 K": [0.0062, 0.062, 0.62, 6.1], "900 K": [0.0055, 0.055, 0.55, 5.5]}, "third": {"300 K": [0.0067, 0.067, 0.66, 6.4], "600 K": [0.006, 0.06, 0.6, 5.9], "900 K": [0.0054, 0.054, 0.54, 5.3]}}, "fermi_level_below_the_valence_band_top_eV": {"300 K": [-0.16, -0.1, -0.04, 0.03], "600 K": [-0.39, -0.27, -0.15, -0.03], "900 K": [-0.64, -0.46, -0.28, -0.1]}, "conductivity_mass_in_electron_masses": {"300 K": [4.0, 4.0, 4.0, 4.1], "600 K": [4.6, 4.6, 4.6, 4.7], "900 K": [5.1, 5.1, 5.1, 5.2]}, "seebeck_mass_in_electron_masses": {"300 K": [10, 10, 10, 10], "600 K": [9.2, 9.2, 9.2, 9.1], "900 K": [8.2, 8.2, 8.2, 8.1]}, "highest_power_factor_over_relaxation_time_1e10_W_per_m_K2_s": {"300 K": 30, "600 K": 46, "900 K": 53}, "doping_at_that_power_factor_per_cm3": {"300 K": 1e+21, "600 K": 1e+21, "900 K": 1e+21}, "seebeck_coefficient_at_that_power_factor_microvolt_per_K": {"300 K": 210, "600 K": 276, "900 K": 313}, "gap_of_these_bands_eV": 4.54}, "structure": {"cell": {"a": 5.775, "b": 5.808, "c": 8.176, "alpha": 89.99, "beta": 89.99, "gamma": 90}, "sites": [["Sr", "2i", 0.0059, 0.4725, 0.2493], ["Sr", "2i", 0.4941, 0.9727, 0.2493], ["Hf", "1a", 0, 0, 0], ["Hf", "1b", 0, 0, 0.5], ["Hf", "1e", 0.5, 0.5, 0], ["Zr", "1h", 0.5, 0.5, 0.5], ["O", "2i", 0.0701, 0.9843, 0.7501], ["O", "2i", 0.2139, 0.716, 0.4629], ["O", "2i", 0.2184, 0.7185, 0.0368], ["O", "2i", 0.2816, 0.2184, 0.0371], ["O", "2i", 0.284, 0.2142, 0.4627], ["O", "2i", 0.4291, 0.4836, 0.7511]], "relaxed_in": "r²SCAN", "starting_structure": "a guess, made by putting other elements into another crystal's structure, and relaxing or resizing it with learned potentials"}, "ground_state": {"method": "r²SCAN", "program": "dft", "energy_above_hull_meV_per_atom": 0, "magnetic_order": "none"}, "notes_on_the_results": {"notes": ["The bands have a gap of 4.54 eV, against a gap of 4.61 eV without spin–orbit coupling.", "Within 0.3 eV of their top, the valence bands have maxima at Γ (one valley), at a point near k = (0.07, 0, 0) (2 valleys, 0.03 eV lower), at the zone-boundary point k = (0.5, −0.5, 0) (one valley, shared by 2 bands, 0.03 eV lower), at Γ (one valley, 0.08 eV lower) and further off at other points. Here k is in the reciprocal axes of the conventional cell. Valleys with a barrier of under 15 meV between them count as one. Where two bands cross, the interpolation can make the crossing look like a valley.", "The sums count the calculated bands' states within 1.2 eV of the band edges, with BoltzTraP2's limit on the Fermi function's argument (fd._FD_XMAX) set to 60. For the second set, our script finds the mean squared velocity at each energy in bins of 0.005 meV, on up to eight randomly shifted k-meshes.", "BoltzTraP2 interpolated the bands from 1,286 k-points that symmetry leaves distinct, and misses further points near the edges by about 1 meV. The crystal's lattice planes lie up to 8.2 Å apart, so each k-point near a band edge was put on a line of 12 across the zone, at right angles to those planes. As a check, the sums were repeated with lines of half as many, and with a Fourier series that is smoother from one line to the next, each time with other random shifts. That changes the given tables of Seebeck coefficients and conductivities by 3% or less, with a coefficient's size taken as at least 86 μV/K and at most 500.", "The highest power factor is sought among the dopings of 10¹⁷ to 10²¹ per cm³ that give the coefficient the carriers' own sign, and leave the Fermi level within 0.5 eV of the gap. At 300, 600 and 900 K it is still rising at one of those limits."]}, "run_times": {"this_property": ["r²SCAN+SOC single point with band energies, 4 runs (20 atoms, 36 k-points): from 32 s (bands at 69 k-points) to 2.5 min (bands at 147 k-points) on 16 vCPUs, summing to 6.3 min.", "r²SCAN+SOC single point with band energies, 5 runs (20 atoms, 36 k-points): from 3.0 min to 5.2 min (both of those: bands at 176 k-points) on 16 vCPUs (Intel Xeon), summing to 20 min.", "BoltzTraP2, band interpolation and Boltzmann transport, 3 runs (20 atoms, 21 bands): from 32 s (1,286 irreducible k-points) to 40 s (785 irreducible k-points) on 4 vCPUs (AMD EPYC), summing to 1.8 min.", "BoltzTraP2, band interpolation and search for valleys (20 atoms, 21 bands, 411 irreducible k-points): 6 s on 4 vCPUs (AMD EPYC).", "Together these used 7.1 vCPU-hours."]}}